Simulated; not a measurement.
{"material": "amorphous Ge₂₀P₁₀Se₅₂Te₁₈", "nominal_atomic_percent": {"Ge": 20.0, "P": 10.0, "Se": 52.0, "Te": 18.0}, "how_its_cells_were_made": "A learned potential (a NEP) cooled 6 melts of about 100 atoms (starting temperature 1200 K) at 0.7 K/ps, under 0.3 GPa, and another, PET-MAD, annealed them. VASP, in r²SCAN+rVV10 without spin, then relaxed each glass's atoms and volume at 0 K. The melts were cooled under a load, which was chosen to bring six trial glasses near their measured densities. So fast a quench leaves more disorder than a real glass has, and the composition may really crystallise or unmix.", "cell": "Number 1 of 6. One cell's values scatter about the glass's.", "atoms_in_the_cell": {"Ge": 20, "P": 10, "Se": 52, "Te": 18}, "structure": {"method": "A learned potential's quench, last relaxed in r²SCAN+rVV10 by our DFT code.", "cubic_cell_side_angstrom": 14.601, "positions_angstrom": {"Ge": [[14.23, 12.37, 1.02], [12.65, 4.01, 5.36], [7.28, 0.51, 5.01], [9.19, 7.35, 9.33], [7.13, 14.16, 12.51], [2.81, 10.91, 0.82], [5.8, 6.28, 11.14], [9.33, 3.14, 6.24], [7.93, 5.04, 14.03], [0.03, 8.93, 1.89], [2.48, 11.68, 7.04], [2.68, 7.3, 9.89], [6.42, 3.77, 5.88], [7.87, 14.35, 1.02], [2.49, 2.92, 14.15], [12.47, 14.36, 11.45], [6.91, 6.66, 2.69], [0.43, 8.82, 7.66], [13.03, 7.51, 4.82], [5.55, 9.9, 1.69]], "P": [[10.38, 6.64, 12.48], [9.46, 13.59, 9.81], [11.25, 5.36, 14.09], [5.19, 12.38, 5.67], [0.09, 5.61, 0.01], [11.33, 14.07, 0.25], [10.53, 0.4, 8.44], [0.04, 4.14, 1.65], [11.08, 9.32, 7.04], [0.4, 13.38, 9.18]], "Se": [[10.1, 5.48, 10.57], [14.51, 11.02, 2.94], [4.43, 10.4, 6.62], [5.23, 13.3, 11.37], [11.91, 13.58, 7.32], [5.46, 7.59, 1.04], [12.48, 8.18, 1.08], [11.02, 12.54, 11.06], [2.44, 12.41, 9.33], [2.56, 7.81, 7.53], [4.86, 5.43, 6.52], [0.15, 13.58, 11.4], [3.14, 13.47, 5.66], [6.88, 6.95, 9.1], [7.79, 4.64, 1.77], [8.78, 8.07, 2.99], [12.86, 14.05, 1.96], [13.14, 4.66, 13.1], [9.97, 0.86, 1.43], [12.02, 1.44, 9.81], [1.8, 13.01, 0.31], [0.5, 2.19, 0.71], [14.59, 9.47, 9.88], [12.33, 0.99, 13.45], [3.97, 9.16, 10.64], [8.19, 12.61, 14.0], [13.07, 11.35, 13.82], [3.63, 10.49, 3.0], [0.59, 7.53, 3.75], [1.61, 8.96, 0.12], [11.32, 3.78, 7.33], [1.87, 5.15, 13.31], [13.47, 7.05, 7.14], [9.71, 9.4, 10.43], [7.52, 2.67, 7.72], [3.93, 3.48, 1.35], [8.49, 7.34, 13.46], [5.05, 8.13, 12.44], [3.89, 5.29, 10.09], [4.89, 11.08, 14.31], [9.84, 3.65, 13.56], [0.38, 10.79, 6.34], [8.67, 0.7, 11.11], [6.28, 4.36, 12.47], [11.72, 5.72, 3.99], [12.93, 2.01, 4.16], [6.89, 13.58, 3.01], [9.55, 1.51, 4.57], [5.64, 2.23, 4.3], [8.32, 5.02, 5.14], [9.72, 7.42, 7.02], [11.7, 9.47, 4.83]], "Te": [[3.45, 1.75, 11.87], [11.71, 8.6, 11.78], [3.02, 2.63, 7.58], [4.79, 6.61, 4.23], [11.28, 10.42, 0.78], [2.26, 5.05, 2.51], [0.82, 1.88, 5.05], [6.31, 1.35, 14.21], [6.73, 13.33, 7.48], [0.25, 7.1, 10.83], [6.18, 11.65, 9.68], [4.62, 1.08, 9.09], [9.03, 10.79, 6.84], [0.45, 4.51, 6.15], [0.95, 2.71, 10.97], [0.59, 1.52, 8.48], [7.67, 10.39, 3.16], [10.25, 12.87, 5.55]]}}, "density": {"method": "The volume that VASP's r²SCAN+rVV10 gave after the learned potential's quench.", "known_error": "It was about 4% under the measured density in 32 chalcogenide glasses and films.", "g_per_cm3": 4.36}, "thermal_conductivity": {"method": "Calculated by the harmonic theory of Allen and Feldman, in r²SCAN+rVV10 without spin, by our plane-wave PAW DFT code. That relaxed the cell's atoms again at its volume, to 0.003 eV/Å, and found its force constants by perturbation theory, at 300 eV and Γ. They were interpolated to 4×4×4 wavevectors, with the long-ranged forces of the Born charges. A mode's diffusivity sums its couplings to the others by the heat flux, and we gave that sum's delta function a Gaussian's standard deviation of 0.39 meV, which is four spacings of the lower half of the modes. The modes have Bose–Einstein statistics, and the structure is frozen at every temperature. Anharmonicity, the long free paths of sound waves, any electrons' heat and a film's interfaces are left out.", "known_error": "It usually reads low, and it failed its check on changes. For about 35 chalcogenide glasses and films at room temperature, it gave a median of about 0.75 of the measured value, and 0.6 to 1.15 for eight in ten. Most bulk selenides read about 0.7, as did Ge₂Sb₂Te₅, the best-measured film, while one laboratory's films and two Te-rich glasses mostly read high. It followed the changes among bulk Ge–Ga–Se glasses, but among like tellurides it did worse than assuming none. Other temperatures are unchecked, and many such glasses soften or crystallise below 600 K.", "at_300_k_w_per_m_k": 0.124, "along_x_y_and_z_at_300_k_w_per_m_k": [0.144, 0.105, 0.123], "by_temperature_w_per_m_k": {"100 K": 0.113, "150 K": 0.119, "200 K": 0.122, "250 K": 0.123, "300 K": 0.124, "400 K": 0.125, "500 K": 0.125, "600 K": 0.125}}, "dielectric_response": {"method": "Perturbation theory in r²SCAN+rVV10 by our DFT code, on one shifted k-point, with the ions' part from the harmonic modes at Γ. One soft mode can dominate that part in a cell.", "known_error": "These weren't checked against measurements, and defect levels in a quenched cell's gap can inflate them. In 99 chalcogenide cells the electronic constant was a median 6% above that of a method in VASP, and the static one 9%. In this cell, the program warned that the k-points may be too few for this response.", "electronic_dielectric_constant": 8.99, "static_dielectric_constant": 13.1, "mean_born_charges_e": {"Ge": 2.36, "P": 0.94, "Se": -1.16, "Te": 0.19}}, "run_times": ["r²SCAN+rVV10 relaxation, perturbation theory with a field and Allen–Feldman sums in our DFT code (100 atoms): 1,026 s on 16 vCPUs (AMD EPYC)."]}